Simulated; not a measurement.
{"formula": "ZnInAlF6", "space_group": "Imma", "property": "refractive index and optical absorption", "method": {"name": "r²SCAN by independent particles, moved to HSE06's gap, without excitons, local fields, phonons or spin–orbit coupling", "program": "dft", "known_error": "In our tests on 54 crystals with direct gaps over 1.2 eV, it missed the refractive index measured below the gap by 3% on average, while Abbe numbers were about a quarter too high, and absorption near the edge was often only half the measured."}, "notes": ["The onsets rest on HSE06's gap, which is too narrow in such halides, and leave out excitons, which lower a real edge and so take back part of that error. In our tests on five, that gap lay from 1.5 eV under the measured edge of absorption to 0.3 above it.", "Coordinates of k are in the reciprocal axes of the conventional cell.", "The remaining notes are on the crystal's structure and ground state.", "The gap of a halide in r²SCAN is typically 25 to 35% too narrow, by our tests."], "structure": {"cell": {"a": 7.051, "b": 7.157, "c": 10.034}, "sites": [["Zn", "4a", 0, 0, 0], ["In", "4e", 0, 0.25, 0.6594], ["Al", "4c", 0.25, 0.25, 0.25], ["F", "4e", 0, 0.25, 0.2958], ["F", "4e", 0, 0.25, 0.9063], ["F", "16j", 0.2085, 0.0708, 0.1286]], "relaxed_in": "r²SCAN", "starting_structure": "a calculated one from the Alexandria database"}, "values": {"refractive_index_at_long_wavelengths": 1.62, "electronic_permittivity": 2.64, "refractive_index_at_589_nm": 1.66, "refractive_index_at_589_nm_by_polarisation": {"along a": 1.68, "along b": 1.63, "along c": 1.65}, "birefringence_at_long_wavelengths": 0.037, "birefringence_at_589_nm": 0.049, "abbe_number": 26, "onset_of_direct_absorption_at_1_per_μm_eV": 5.1, "onset_above_band_gap_eV": 0.1, "onset_of_direct_absorption_at_10_per_μm_eV": 5.12, "direct_absorption_at_589_nm_per_μm": 0, "efficiency_of_an_ideal_solar_cell_0.5_μm_thick_by_direct_absorption_percent": 0.0}, "ground_state": {"method": "r²SCAN", "program": "dft", "energy_above_hull_meV_per_atom": 15, "magnetic_order": "none"}, "notes_on_the_results": {"notes": ["Every transition is moved up by 0.69 eV, which makes the least direct gap 5.10 eV, as in HSE06. The band gap in HSE06 is 5.01 eV, and without phonons nothing is absorbed between the two.", "The transition across r²SCAN's least direct gap, at a point near k = (0.17, 0, 1), is allowed: its Kane energy 2|p|²/m is 1.89 eV, as a mean over polarisations (5.7 along a, 0.00 along b and 0.00 along c).", "Some polarisation reaches 1 per μm at 5.10 eV, and at 5.30 eV all of them do, a spread of 0.19 eV. By axis, it is first reached at 5.10 eV along a, 5.27 eV along b and 5.30 eV along c.", "Up to 12 eV, the mean ε₂, smoothed, has peaks of 3.0 at 5.4 eV, 3.8 at 6.4 eV, 2.1 at 7.9 eV and 0.77 at 10.0 eV."]}, "run_times": {"this_property": ["HSE06 single point with band energies (18 atoms, 3×3×3 k-mesh, bands at 7 k-points): 23 s on 16 vCPUs (AMD EPYC).", "r²SCAN single point with independent-particle optics, 2 runs (18 atoms, 4×4×4 k-mesh): 17 s (1 k-point for the optics, 32 empty bands) and 3.2 min (55 empty bands) on 4 vCPUs (AMD EPYC).", "Together these used 20 vCPU-minutes."]}}